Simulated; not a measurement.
{"formula": "ScPO4", "space_group": "Cmcm", "property": "elastic stiffness", "method": {"name": "r²SCAN, from the stresses under strains of about 1% with the atoms relaxed, at 0 K", "program": "dft", "known_error": "In our tests of r²SCAN on semiconductors and insulators without moments, the bulk modulus was typically 6% from the measured one (167 crystals), and the shear modulus 4%, mostly too high (57)."}, "notes": ["The constants are the independent ones, in Voigt's notation, with x along a and y in the plane of a and b.", "The first three moduli are a polycrystal's, as Hill's means of Reuss's and Voigt's bounds, and they give the sound speeds and the Debye temperature. The hydrostatic bulk modulus is a single crystal's, in the limit of zero pressure. The minimum conductivity is Cahill's estimate of what vibrations alone would carry in the same solid fully disordered, at high temperature, and isn't the crystal's.", "An elastically stable crystal can still have unstable vibrations.", "The remaining notes are on the crystal's structure and ground state.", "The gap in r²SCAN is typically 20 to 30% too narrow, by our tests."], "values": {"bulk_modulus_GPa": 102, "shear_modulus_GPa": 65.3, "young_modulus_GPa": 161, "poisson_ratio": 0.24, "elastically_stable": true, "elastic_constants_GPa": {"C11": 279, "C12": 69.9, "C13": 82.4, "C22": 138, "C23": 47.2, "C33": 162, "C44": 81.8, "C55": 84.6, "C66": 47.1}, "density_g_per_cm3": 3.29, "hydrostatic_bulk_modulus_GPa": 95.7, "bulk_modulus_bounds_GPa": [95.7, 109], "shear_modulus_bounds_GPa": [62.6, 68.0], "universal_anisotropy_index": 0.57, "bulk_over_shear_modulus": 1.56, "young_moduli_along_x_y_z_GPa": [220, 115, 132], "linear_compressibilities_along_x_y_z_per_TPa": [1.04, 5.31, 4.1], "longitudinal_sound_speed_km_per_s": 7.59, "transverse_sound_speed_km_per_s": 4.46, "mean_sound_speed_km_per_s": 4.94, "debye_temperature_K": 646, "minimum_lattice_thermal_conductivity_W_per_m_K": 1.8}, "measured": ["Measured on ScPO4 (tetragonal, I41/amd): density 3.7 g/cm³.", "Measured on ScPO4 (pretulite, I41/amd): density 3.71 g/cm³ (calculated from X-ray cell)."], "structure": {"cell": {"a": 5.293, "b": 8, "c": 6.678}, "sites": [["Sc", "4a", 0, 0, 0], ["P", "4c", 0, 0.3526, 0.25], ["O", "8f", 0, 0.2487, 0.0604], ["O", "8g", 0.241, 0.4661, 0.25]], "relaxed_in": "r²SCAN", "starting_structure": "a calculated one from the Open Quantum Materials Database"}, "ground_state": {"method": "r²SCAN", "program": "dft", "energy_above_hull_meV_per_atom": 61, "magnetic_order": "none"}, "notes_on_the_results": {"notes": ["The remaining notes are on the crystal's structure and ground state.", "The crystal lies 61 meV per atom above another structure of this formula, a measured one (COD 9001949) in space group I4_1/amd."]}, "run_times": {"this_property": ["r²SCAN relaxation in a fixed cell for the elastic constants, 7 runs (12 atoms, 144 k-points): from 6 s (5 steps) to 15 s (6 steps) on 16 vCPUs, summing to 70 s."]}}